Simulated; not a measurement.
{"formula": "InSbTe2", "space_group": "P2_1/m", "property": "orbital make-up of the electronic states", "method": {"name": "r²SCAN+rVV10, with Löwdin's projections of the states", "program": "our DFT code", "known_error": "In our tests on 61 crystals, our DFT code and VASP agreed within 0.05 eV on a centre and 1 point on a share nine times in ten, but another choice of orbitals often changes a share by 10 to 60% of itself, and typically moves a centre by 0.1 eV, or by 0.3 for an early metal's d and 0.7 for a metal's p."}, "notes": ["Our DFT code projects the states on free atoms' orbitals, made orthogonal by Löwdin's method, and our own script averages over energy, so counts and shares are approximate.", "A shell's centre is the mean energy of the middle 80% of its filled states, over all its element's atoms, and its marks are the means around their 10% and 90% points. Its count includes its share of the bonds, so a formally empty shell has one too.", "Energies are from the Fermi level, and states are counted down to −17 eV. A shell may have gaps between its marks, so its centre is a mean and needn't be a level. Weight in a distant band can pull a mark far out, and the centre too.", "Densities of states are of both spins, and are converged to about 5%, except beside narrow peaks and in dips. Those at the Fermi level are averaged over about 0.1 eV, so beside a steep edge they take in its tail.", "The rest of the states lies in shells that aren't named, such as most elements' outer s, or in no orbital, as between the atoms.", "These states are calculated without spin–orbit coupling, which would split In 5p, Sb 5p and Te 5p."], "structure": {"cell": {"a": 4.458, "b": 4.457, "c": 12.799, "beta": 99.96}, "sites": [["In", "2e", 0.0658, 0.25, 0.1288], ["Sb", "2e", 0.3209, 0.25, 0.6427], ["Te", "2e", 0.1882, 0.25, 0.3755], ["Te", "2e", 0.4322, 0.25, 0.8671]], "relaxed_in": "r²SCAN+rVV10", "starting_structure": "a calculated one from the Alexandria database"}, "values": {"filled_shells": {"In 5s": {"electrons_per_atom": 1.6, "centre_eV": -4.09, "lower_mark_eV": -7.3, "upper_mark_eV": -0.5}, "In 5p": {"electrons_per_atom": 1.5, "centre_eV": null, "lower_mark_eV": null, "upper_mark_eV": -1.0}, "Sb 5s": {"electrons_per_atom": 1.9, "centre_eV": -9.05, "lower_mark_eV": -12.4, "upper_mark_eV": -3.0}, "Sb 5p": {"electrons_per_atom": 2.9, "centre_eV": -3.52, "lower_mark_eV": null, "upper_mark_eV": -0.8}, "Te 5s": {"electrons_per_atom": 1.8, "centre_eV": -11.44, "lower_mark_eV": -12.7, "upper_mark_eV": -6.8}, "Te 5p": {"electrons_per_atom": 4.2, "centre_eV": -3.08, "lower_mark_eV": -6.2, "upper_mark_eV": -1.0}}, "states_at_the_fermi_level_per_eV_per_atom": 0.14, "mean_states_per_eV_per_atom_in_ranges_from_the_fermi_level": {"−1.5 to 0 eV": 0.46, "−0.3 to 0 eV": 0.33, "0 to 0.3 eV": 0.092, "0 to 1.5 eV": 0.38}, "shares_at_the_fermi_level_percent": {"Te 5p": 37, "Sb 5p": 30, "In 5s": 16, "In 5p": 8, "Te 5s": 3, "Sb 5s": 3, "the rest": 3}, "states_at_the_fermi_level_per_eV_per_atom_of_its_element": {"In 5s": 0.085, "In 5p": 0.044, "Sb 5s": 0.016, "Sb 5p": 0.17, "Te 5s": 0.008, "Te 5p": 0.1}}, "ground_state": {"method": "r²SCAN+rVV10", "program": "our DFT code", "energy_above_hull_meV_per_atom": 108, "magnetic_order": "none"}, "notes_on_the_results": {"notes": ["Part of In 5p lies far down, among the s bands, which pull its lower mark down to −12.1 eV, and can pull its centre too, which comes out at −4.58 eV, so neither is given as a value.", "Part of Sb 5p lies far down, among the s bands, which pull its lower mark down to −8.5 eV, so that isn't given as a value.", "Within 1.5 eV of the Fermi level the density of states, per eV and atom and averaged over about 0.1 eV, is highest (0.61) at −1.25 eV. Within 1.5 eV of the Fermi level it is lowest (0.089) at +0.15 eV.", "The remaining notes are on the crystal's structure and ground state.", "The crystal's structure is within 0.1 Å of space group Cmcm.", "Another structure of this formula, one built by analogy with a form of TlSbTe₂, in space group R-3m, lies 20 meV per atom below the crystal."]}, "run_times": {"this_property": ["Our DFT code, r²SCAN+rVV10 single point with density of states (8 atoms, 192 k-points, 1,350-point k-mesh for the density of states): 37 s on 16 vCPUs (AMD EPYC)."]}}